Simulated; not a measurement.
{"formula": "NaInSnSe4", "space_group": "I-4", "property": "orbital make-up of the electronic states", "method": {"name": "r²SCAN+rVV10, with Löwdin's projections of the states", "program": "our DFT code", "known_error": "In our tests on 61 crystals, our DFT code and VASP agreed within 0.05 eV on a centre and 1 point on a share nine times in ten, but another choice of orbitals often changes a share by 10 to 60% of itself, and typically moves a centre by 0.1 eV, or by 0.3 for an early metal's d and 0.7 for a metal's p."}, "notes": ["Our DFT code projects the states on free atoms' orbitals, made orthogonal by Löwdin's method, and our own script averages over energy, so counts and shares are approximate.", "A shell's centre is the mean energy of the middle 80% of its filled states, over all its element's atoms, and its marks are the means around their 10% and 90% points. Its count includes its share of the bonds, so a formally empty shell has one too.", "Energies are from the valence-band top, and states are counted down to −17 eV. A shell may have gaps between its marks, so its centre is a mean and needn't be a level. Weight in a distant band can pull a mark far out, and the centre too.", "The shares of the highest filled and the lowest empty state are means over any states that are degenerate with them. Those within 0.3 eV can differ, since a flatter band nearby can outweigh that state.", "The rest of the states lies in shells that aren't named, such as most elements' outer s, or in no orbital, as between the atoms. Most metals' empty p shells aren't projected on, so their neighbours' counts and shares take in part of that weight.", "These states are calculated without spin–orbit coupling, which would split In 5p, Se 4p and Sn 5p.", "The remaining notes are on the crystal's structure and ground state.", "The gap in r²SCAN+rVV10 is typically 20 to 30% too narrow, by our tests."], "structure": {"cell": {"a": 6.668, "c": 9.655}, "sites": [["Na", "2a", 0, 0, 0], ["In", "2b", 0, 0, 0.5], ["Sn", "2c", 0, 0.5, 0.25], ["Se", "8g", 0.2277, 0.2366, 0.3571]], "relaxed_in": "r²SCAN+rVV10", "starting_structure": "a calculated one, made by putting other elements into a structure from the Materials Project or the Crystallography Open Database and relaxing it with the learned potential PET-OMat"}, "values": {"filled_shells": {"In 5s": {"electrons_per_atom": 1.0, "centre_eV": -5.58, "lower_mark_eV": -12.3, "upper_mark_eV": -3.4}, "In 5p": {"electrons_per_atom": 1.6, "centre_eV": null, "lower_mark_eV": null, "upper_mark_eV": -1.0}, "Sn 5s": {"electrons_per_atom": 1.2, "centre_eV": -7.38, "lower_mark_eV": -12.7, "upper_mark_eV": -5.7}, "Sn 5p": {"electrons_per_atom": 2.1, "centre_eV": null, "lower_mark_eV": null, "upper_mark_eV": -1.6}, "Se 4p": {"electrons_per_atom": 4.6, "centre_eV": -1.49, "lower_mark_eV": -4.2, "upper_mark_eV": -0.3}}, "shares_within_0.3_eV_of_the_valence_band_top_percent": {"Se 4p": 96, "In 5p": 1, "Sn 5p": 1, "the rest": 2}, "shares_within_0.3_eV_of_the_conduction_band_bottom_percent": {"Se 4p": 48, "Sn 5s": 21, "In 5s": 6, "the rest": 25}, "shares_of_the_highest_filled_state_percent": {"Se 4p": 96, "Sn 5p": 2, "In 5p": 1, "the rest": 2}, "shares_of_the_lowest_empty_state_percent": {"Se 4p": 43, "Sn 5s": 19, "In 5s": 7, "the rest": 31}}, "ground_state": {"method": "r²SCAN+rVV10", "program": "our DFT code", "energy_above_hull_meV_per_atom": 51, "magnetic_order": "none"}, "notes_on_the_results": {"notes": ["Part of In 5p lies far down, among the s bands, which pull its lower mark down to −12.1 eV, and can pull its centre too, which comes out at −4.64 eV, so neither is given as a value.", "Part of Sn 5p lies far down, among the s bands, which pull its lower mark down to −11.9 eV, and can pull its centre too, which comes out at −4.34 eV, so neither is given as a value."]}, "run_times": {"this_property": ["Our DFT code, r²SCAN+rVV10 single point with density of states (7 atoms, 5×5×5 k-mesh, 12×12×12 k-mesh for the density of states): 37 s on 16 vCPUs (Intel Xeon)."]}}